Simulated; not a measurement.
{"formula": "LaHfSbO6", "space_group": "P312", "property": "relaxed structure and formation energy", "method": {"name": "r²SCAN", "program": "dft", "known_error": "On oxides and halides in our tests, it missed measured formation enthalpies by 0.07 eV per atom and volumes by 1% on average. Its competing phases and elements may have used any of our builds. Put on one zero, their energies agreed within 0.13 meV per atom in nine of ten, but about one magnetic run in fifty ended in another state."}, "notes": ["A learned potential took the relaxation's first steps, and DFT finished it. No distortion of lower symmetry was looked for, except any that an order of spins or orbitals brings, so the crystal may be unstable against one.", "The values with spin–orbit coupling rest on a further run, with no atom moved. All the others leave it out.", "The hull is built from a list of measured and predicted phases of these elements, in the same method. Most of those were relaxed by a learned potential and then loosely by DFT, which in a few left the potential's cell as it was.", "In our tests the cohesive energies of 22 transition metals missed by 0.4 eV per atom on average, and a compound carries its elements' errors in proportion.", "Our list of phases has no other structure of this formula, so none was compared.", "The gap in r²SCAN is typically 20 to 30% too narrow, by our tests."], "values": {"formation_energy_eV_per_atom": -2.95, "energy_above_hull_meV_per_atom": 37, "cohesive_energy_eV_per_atom": 6.27, "band_gap_eV": 4.09, "gap_is_direct": false, "least_direct_gap_eV": 4.15, "density_g_per_cm3": 6.84, "volume_Å3_per_atom": 14.43, "magnetic_order": "none", "formation_energy_with_spin_orbit_eV_per_atom": -2.945, "band_gap_with_spin_orbit_eV": 4.09, "least_direct_gap_with_spin_orbit_eV": 4.13, "dimensions_of_bonding": 3, "is_polar": false, "nearest_neighbours_Å": {"Sb–O": 1.99, "Hf–O": 2.09, "La–O": 2.47}, "neighbours": {"La": "6 O at 2.47 Å [LaO₆ octahedron]", "Hf": "6 O at 2.09 Å [HfO₆ octahedron, angles 78 to 94°]", "Sb": "6 O at 1.99 Å [SbO₆ octahedron, angles 83 to 94°]", "O": "1 Sb at 1.99 Å, 1 Hf at 2.09 Å (Sb–O–Hf 100°) and 1 La at 2.47 Å"}, "shortest_distances_of_other_pairs_Å": {"Hf–Sb": 3.11}, "lowest_mixture_of_other_formulas": [{"formula": "LaSbO4", "space_group": "P2_1/c", "share_of_atoms": 0.667, "formation_energy_eV_per_atom": -2.58, "structure_is_from": "the Materials Project"}, {"formula": "HfO2", "space_group": "P2_1/c", "share_of_atoms": 0.333, "formation_energy_eV_per_atom": -3.802, "structure_is_from": "the Materials Project"}], "energy_above_that_mixture_meV_per_atom": 37}, "structure": {"cell": {"a": 5.394, "c": 5.153}, "sites": [["La", "1a", 0, 0, 0], ["Hf", "1d", "1/3", "2/3", 0.5], ["Sb", "1f", "2/3", "1/3", 0.5], ["O", "6l", 0.3747, 0.0131, 0.285]], "relaxed_in": "r²SCAN", "before_relaxation": {"source": "a calculated one, made by putting other elements into a structure from the Materials Project or the Crystallography Open Database and relaxing it with the learned potential PET-OMat", "space_group": "P312", "cell": {"a": 5.427, "c": 5.183}, "sites": [["La", "1a", 0, 0, 0], ["Hf", "1d", "1/3", "2/3", 0.5], ["Sb", "1f", "2/3", "1/3", 0.5], ["O", "6l", 0.372, 0.0106, 0.2843]]}}, "notes_on_the_results": {"notes": ["Through its 6 O, La shares corners with 6 Hf and 6 Sb. Through its 6 O, Hf shares edges with 3 Sb, and corners with 6 La. Through its 6 O, Sb shares edges with 3 Hf, and corners with 6 La.", "The formation energy is relative to double hcp La, hcp Hf, rhombohedral Sb and O₂ molecules.", "No moments survive from a start with parallel spins.", "The band gap is indirect, from M to Γ. The least direct gap lies at Γ."]}, "run_times": {"relaxation_and_ground_state": ["r²SCAN single point, 3 runs (9 atoms): from 6 s (4×4×4 k-mesh) to 14 s (81 k-points, spin-polarised) on 4 vCPUs (Intel Xeon), summing to 32 s.", "r²SCAN relaxation (9 atoms, 81 k-points, 5 steps): 9 s on 4 vCPUs (Intel Xeon 6975P-C).", "r²SCAN single point with band energies, 2 runs (9 atoms, 81 k-points): 11 s (bands at 22 k-points) and 13 s (bands at 66 k-points) on 4 vCPUs (Intel Xeon).", "r²SCAN+SOC single point with band energies (9 atoms, 4×4×4 k-mesh, bands at 11 k-points): 21 s on 4 vCPUs (AMD EPYC).", "Together these used 5.7 vCPU-minutes."]}}